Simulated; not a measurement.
{"formula": "C8H6Cl2O4", "space_group": "Pnma", "property": "relaxed structure and formation energy", "method": {"name": "r²SCAN+rVV10", "program": "dft", "known_error": "On molecular and organic crystals with hydrogen in our tests, none with a Hubbard U, it put 14 formation energies 0.1 eV per atom below their measured enthalpies, and made volumes 5% too small, on average. Its competing phases and elements may have used any of our builds. Put on one zero, their energies agreed within 0.13 meV per atom in nine of ten, but about one magnetic run in fifty ended in another state."}, "notes": ["The hull is built from a list of measured and predicted phases of these elements, in the same method. Most of those were relaxed by a learned potential and then loosely by DFT, which in a few left the potential's cell as it was.", "The formation energy leaves out zero-point energy, which matters with so much hydrogen.", "The cohesive energy is relative to free atoms, and not to free molecules.", "An organic compound can lie far above the hull and still keep, since its bonds change only over high barriers.", "The groups are judged by their atoms' distances, and leave out bonds to metals.", "A label such as C1 counts that element's sites, in the structure's order.", "The formation energy is relative to graphite, H₂ molecules, O₂ molecules and Cl₂ molecules.", "Our list of phases has no other structure of this formula, so none was compared."], "caution": "Some of these results are doubtful; see the notes after them.", "values": {"formation_energy_eV_per_atom": -0.324, "energy_above_hull_meV_per_atom": 367, "cohesive_energy_eV_per_atom": 4.81, "band_gap_eV": 1.09, "gap_is_direct": false, "least_direct_gap_eV": 1.22, "density_g_per_cm3": 1.84, "volume_Å3_per_atom": 10.68, "magnetic_order": "none", "covalent_groups_of_non_metals_per_formula_unit": {"C8H6Cl2O4": 1}, "dimensions_of_bonding": 0, "is_polar": false, "nearest_neighbours_Å": {"C–H": 1.09, "C–O": 1.21, "C–C": 1.36, "C–Cl": 1.71}, "neighbours": {"C1, C2 and C4": "1 O at 1.21 to 1.32 Å and 2 C at 1.36 to 1.49 Å", "C3": "3 H at 1.09 Å and 1 O at 1.45 Å", "C5": "2 C at 1.36 and 1.47 Å (123° apart) and 1 Cl at 1.71 Å", "H1, H2 and H3": "1 C at 1.09 Å", "O1 and O2": "1 C at 1.21 to 1.23 Å", "O3": "2 C at 1.32 and 1.45 Å (122° apart)", "Cl": "1 C at 1.71 Å"}, "lowest_mixture_of_other_formulas": [{"formula": "(H3O)Cl", "space_group": "R3m", "share_of_atoms": 0.5, "formation_energy_eV_per_atom": -0.969, "structure_is_from": "the Materials Project"}, {"formula": "C", "share_of_atoms": 0.35}, {"formula": "CO2", "space_group": "Pa-3", "share_of_atoms": 0.15, "formation_energy_eV_per_atom": -1.384, "structure_is_from": "the Materials Project"}], "energy_above_that_mixture_meV_per_atom": 367}, "structure": {"cell": {"a": 9.891, "b": 15.994, "c": 5.403}, "sites": [["C", "4c", 0.1103, 0.25, 0.1661], ["C", "4c", 0.2841, 0.25, 0.7395], ["C", "8d", 0.0112, 0.59, 0.7069], ["C", "8d", 0.1429, 0.1701, 0.036], ["C", "8d", 0.2312, 0.1719, 0.8436], ["H", "8d", 0.0261, 0.0997, 0.48], ["H", "8d", 0.0478, 0.5265, 0.7313], ["H", "8d", 0.0904, 0.6346, 0.7514], ["O", "4c", 0.0667, 0.25, 0.3763], ["O", "4c", 0.3648, 0.25, 0.567], ["O", "8d", 0.099, 0.0971, 0.1185], ["Cl", "8d", 0.2163, 0.5804, 0.2094]], "relaxed_in": "r²SCAN+rVV10", "before_relaxation": {"source": "a measured one from the Crystallography Open Database", "space_group": "Pnma", "cell": {"a": 9.84, "b": 16.198, "c": 5.69}, "sites": [["C", "4c", 0.1136, 0.25, 0.1631], ["C", "4c", 0.2813, 0.25, 0.7507], ["C", "8d", 0.011, 0.5901, 0.7238], ["C", "8d", 0.1453, 0.171, 0.0384], ["C", "8d", 0.2284, 0.1727, 0.8518], ["H", "8d", 0.0164, 0.1006, 0.4372], ["H", "8d", 0.0474, 0.5346, 0.7362], ["H", "8d", 0.0801, 0.6296, 0.7697], ["O", "4c", 0.0719, 0.25, 0.363], ["O", "4c", 0.3619, 0.25, 0.5886], ["O", "8d", 0.1052, 0.0982, 0.1233], ["Cl", "8d", 0.2207, 0.5823, 0.2205]]}}, "measured": ["Measured at 210 K: a = 9.840 Å, b = 16.198 Å and c = 5.690 Å (Mukherjee et al., Acta Crystallographica C, 1996; COD 2004864). The relaxed volume is 5.8% smaller. In the measured cell, the relaxed fractional coordinates put every atom but H within 0.13 Å of its measured place, and every H within 0.27 Å. A measured place of H is often rough, above all where it was found with X-rays, which hardly see H and put it too near the atom that it is bonded to."], "notes_on_the_results": {"notes": ["DFT reaches this structure both by itself and after a learned potential has taken the relaxation's first steps. No distortion of lower symmetry was looked for, except any that an order of spins or orbitals brings, so the crystal may be unstable against one.", "Its volume ends 6% smaller than in the measured structure from which it began. The calculation leaves out thermal and zero-point expansion.", "The strongest bonds, judged by their lengths, form separate C₈H₆O₄Cl₂ groups, and the shortest contact between those is H–H at 2.44 Å. Between atoms other than H it is C–O at 2.74 Å.", "No moments survive from a start with parallel spins.", "The band gap is indirect, from Γ to the zone-boundary point k = (0, 0, 0.5). The least direct gap lies at a point near k = (0, 0, 0.47). Here k is in the reciprocal axes of the conventional cell.", "In our tests on crystals of molecules, so narrow a gap in r²SCAN+rVV10 was typically 25 to 40% narrower than HSE06's, which may itself be too narrow."]}, "run_times": {"relaxation_and_ground_state": ["The learned potential PET-MAD, first guess at the structure, which DFT may not use (80 atoms): 26 s on 4 vCPUs (AMD EPYC).", "r²SCAN+rVV10 single point, 2 runs (80 atoms, 12 k-points, spin-polarised): 10 to 18 s each on 16 vCPUs (AMD EPYC).", "r²SCAN+rVV10 relaxation, 4 runs (80 atoms): from 14 s (48 k-points, 2 steps) to 39 s (8 k-points, 9 steps) on 16 vCPUs, summing to 1.8 min.", "r²SCAN+rVV10 single point with band energies, 3 runs (80 atoms, 12 k-points): from 10 s (bands at 17 k-points) to 33 s (bands at 25 k-points) on 16 vCPUs, summing to 61 s.", "Together these used 54 vCPU-minutes."]}}